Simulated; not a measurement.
{"formula": "PbSbO2Cl", "space_group": "Cmcm", "property": "lattice thermal conductivity", "of": {"temperature_K": 600}, "method": {"name": "the phonons' Boltzmann equation with three-phonon, four-phonon and isotope scattering, and wave-like tunnelling between branches, on forces from r²SCAN", "program": "The DFT code, phono3py 4.13 and FourPhonon 1.3, with our own scripts for the force constants", "known_error": "In our tests near 300 K, some in PBEsol, crystals that were too anharmonic for this method or had imaginary modes came out at 0.3 to 4 times the measured value."}, "notes": ["Wavevectors q are in the reciprocal axes of the conventional cell. After ≡ comes the shortest equivalent one.", "The vibrations are calculated without spin–orbit coupling, which can shift them with such heavy atoms.", "The remaining notes are on the crystal's structure and ground state.", "The gap in r²SCAN is typically 20 to 30% too narrow, by our tests.", "With spin–orbit coupling a gap in r²SCAN is usually too narrow, so it needn't be nearer the real one than the gap without."], "caution": "Some of these results are doubtful; see the notes after them.", "values": {"conductivity_W_per_m_K": null}, "structure": {"cell": {"a": 5.632, "b": 12.356, "c": 5.457}, "sites": [["Pb", "4c", 0, 0.1178, 0.25], ["Sb", "4c", 0, 0.4215, 0.25], ["O", "8e", 0.2741, 0, 0], ["Cl", "4c", 0, 0.7569, 0.25]], "relaxed_in": "r²SCAN", "starting_structure": "a measured one from the Crystallography Open Database"}, "ground_state": {"method": "r²SCAN", "program": "dft", "energy_above_hull_meV_per_atom": 0, "magnetic_order": "none"}, "notes_on_the_results": {"notes": ["The conductivity isn't settled, since at 600 K the calculated widths of its phonons are on average 11.0% of their frequencies, and we trust this perturbation theory only up to 8%. The fitted force constants give no imaginary phonon.", "The solution itself came to 1.06 W/(m K), as a mean over directions. That and the figures below may be far off, and count as no values. In our tests, crystals that were too anharmonic mostly came out at 0.4 to 0.9 times their measured conductivities, but CuI at 4 times. The force constants were fitted to the forces in 128 randomly displaced supercells, with Born charges found by perturbation theory with r²SCAN.", "By direction, the solution came to 1.03 W/(m K) along a, 0.46 along b and 1.68 along c.", "The heat capacity is 2.11 MJ/(m³ K). In displacements as large as classical thermal motion's, the cubic forces are 22% of the harmonic ones. The strongest bonds set that figure, which says little of a loosely held atom. Over all the modes, most of which carry little heat, the phonons' widths are on average 11.0% of their frequencies. Four-phonon collisions make 20% of the scattering of those that carry the heat.", "Half of the heat is carried by phonons below 51 cm⁻¹, and nine tenths below 376, in a spectrum that reaches 599. Half is carried by free paths of over 2.1 nm, in modes that hold 4.2% of the heat capacity. Half is carried by phonons that are faster than 1.9 km/s, and half by those that live longer than 1.7 ps. These medians follow whichever modes still carry the heat, so more scattering can raise them. Those figures are of the mean over directions. In the worst one, half of the heat is carried by modes that hold 0.22% of the heat capacity, and the carriers' velocities have a median component that way of 1.3 km/s, and their lifetimes a median of 5.1 ps. In the best, those are 4.3%, 2.0 km/s and 0.63 ps.", "By frequency, in steps of 50 cm⁻¹ from zero, the shares of the heat are 49, 16, 4, 3, 6, 5, 5, 5 and 3%, with 5% above 450. By branch, counted from the lowest at each wavevector, the first 6 carry 17, 22, 16, 2, 1 and 1%, and the other 24 together 40%.", "These are the 8 modes with the largest shares of the heat on this mesh of 990 wavevectors, each with its number of equivalent wavevectors, its frequency, speed and lifetime, and their joint share: branch 3 at q = (0, 0, 1/11), ×2, 27 cm⁻¹, 4.7 km/s, 8.5 ps, 2.0%; branch 3 at q = (0, 1/5, 0), ×2, 15 cm⁻¹, 2.8 km/s, 19 ps, 1.5%; branch 3 at q = (0, 1/5, 1/11), ×4, 30 cm⁻¹, 4.1 km/s, 4.5 ps, 1.4%; branch 2 at q = (0, 1/5, 0), ×2, 10 cm⁻¹, 1.8 km/s, 41 ps, 1.4%; branch 2 at q = (1/9, 1/5, 1/11), ×8, 25 cm⁻¹, 2.4 km/s, 6.5 ps, 1.3%; branch 2 at q = (1/9, 0, 0), ×2, 12 cm⁻¹, 1.7 km/s, 33 ps, 1.3%; branch 2 at q = (0, 1/5, 1/11), ×4, 15 cm⁻¹, 1.9 km/s, 19 ps, 1.2%; branch 2 at q = (1/9, 0, 1/11), ×4, 24 cm⁻¹, 2.5 km/s, 9.3 ps, 1.2%. The modes nearest Γ also stand for the longer waves that the mesh misses, so their shares, and those of the lowest frequencies, depend on the mesh. The four-phonon rates are sampled at random, so the lifetime and share of a mode that is scattered mostly that way can be far off.", "It would be 20% higher without four-phonon scattering, the same with one isotope of each element, and 1% lower by relaxation times, which treat every collision as resisting the flow. Tunnelling between modes gives 32% of it, or 0.34 W/(m K), which is left out of the shares of the heat above. Our own correction for the longest sound waves, which phono3py's mesh samples poorly, gives 6% of the conductivity. In grains of 100 nm, whose walls scatter every phonon, it is 1.00 W/(m K), or 94% as much. That includes 0.34 W/(m K) of tunnelling, which was calculated again with the walls' scattering added to the modes' widths. Of the heat in those grains, tunnelling aside, half is carried below 55 cm⁻¹ and nine tenths below 382, and the lowest three branches carry 51%. With tunnelling, the conductivity within such a grain is 0.98 W/(m K) along a, 0.41 along b and 1.60 along c. Tunnelling isn't calculated again for the mean values without four-phonon scattering and with one isotope of each element, but is held at 0.34 W/(m K).", "By the fitted force constants, the lowest optical mode at Γ is 59 cm⁻¹, moving the atoms mostly along a, with 96% of its kinetic energy on Pb; and the lowest mode of the waves that double the cell, at the zone-boundary point q = (1, 0, 0) ≡ (0, 1, 0), is 28 cm⁻¹, moving the atoms mostly along a, with 65% of its kinetic energy on Pb and 29% on Sb. Under 40 cm⁻¹ the fit can be off by tens of cm⁻¹, and can hide a weak instability. A mode can be low because its atoms are heavy, so these shares needn't show which atom is held most loosely.", "At 600 K its phonons are strongly damped. Heat then also shifts their frequencies, which is left out, and can change the value by a third or more.", "A separate calculation of its harmonic spectrum, by frozen waves, found no imaginary mode at its own wavevectors."]}, "run_times": {"this_property": ["Drawing of randomly displaced supercells: 1 s on 4 vCPUs (AMD EPYC).", "r²SCAN single point, 112 runs: from 9 s (30 atoms, 4 k-points) to 35 s (40 atoms, 2×2×2 k-mesh) on 4 vCPUs (AMD EPYC), summing to 35 min.", "r²SCAN single point, 20 runs: from 9 s (50 atoms, 6 k-points) to 12 s (30 atoms, 18 k-points) on 16 vCPUs (AMD EPYC), summing to 3.5 min.", "r²SCAN DFPT permittivity and Born charges with their ground state (10 atoms, 96 k-points, further k-points of its own for the field's response): 20 s on 16 vCPUs (AMD EPYC).", "phono3py and FourPhonon, phonon Boltzmann transport with three-phonon scattering and randomly sampled four-phonon processes, after a fit of force constants to given forces (10 atoms, 990 three-phonon q-points): 4.6 min on 16 vCPUs (Intel Xeon).", "Together these used 4.6 vCPU-hours."]}}